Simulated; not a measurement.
{"formula": "LiFeGe2O6", "space_group": "C2/c", "property": "refractive index and optical absorption", "method": {"name": "r²SCAN+U by independent particles, moved to HSE06's gap, without excitons, local fields, phonons or spin–orbit coupling", "program": "dft", "known_error": "We have no test on magnets, and in our tests on 54 other crystals with direct gaps over 1.2 eV, it missed the refractive index measured below the gap by 3% on average."}, "notes": ["In a magnet one shift for all transitions is crude, and those within an ion's own shell, which colour many such crystals, are missing.", "The onsets share the error of HSE06's gap. In our tests on 44 magnetic insulators of 3d metals, HSE06 missed the measured gap, mostly an edge of absorption, by 0.7 eV on average, and was usually too wide.", "The remaining notes are on the crystal's structure and ground state.", "In our tests on oxides, the gap in r²SCAN with a U missed measured ones by 0.5 eV on average, and was about as often too wide as too narrow.", "r²SCAN+U can choose the wrong magnetic order, or give one to a crystal that really has none."], "caution": "The crystal's structure or ground state is in some doubt; see the notes after the results.", "structure": {"cell": {"a": 10.215, "b": 8.601, "c": 5.544, "beta": 110.65}, "sites": [["Li", "4e", 0, 0.2249, 0.25], ["Fe", "4e", 0, 0.5951, 0.25], ["Ge", "8f", 0.2131, 0.093, 0.7458], ["O", "8f", 0.1033, 0.4084, 0.1463], ["O", "8f", 0.1413, 0.0296, 0.4217], ["O", "8f", 0.1439, 0.2773, 0.714]], "relaxed_in": "r²SCAN+U (U = 2.5 eV on Fe)", "starting_structure": "a calculated one from the Materials Project"}, "values": {"refractive_index_at_long_wavelengths": 1.85, "electronic_permittivity": 3.41, "refractive_index_at_589_nm": 1.89, "refractive_index_at_589_nm_by_polarisation": {"perpendicular to the ab plane": 1.85, "along b": 1.88, "along a": 1.93}, "birefringence_at_long_wavelengths": 0.066, "birefringence_at_589_nm": 0.079, "abbe_number": 28, "onset_of_direct_absorption_at_1_per_μm_eV": 4.22, "onset_above_band_gap_eV": 0.04, "onset_of_direct_absorption_at_10_per_μm_eV": 4.7, "direct_absorption_at_589_nm_per_μm": 0, "efficiency_of_an_ideal_solar_cell_0.5_μm_thick_by_direct_absorption_percent": 0.0}, "ground_state": {"method": "r²SCAN+U", "program": "dft", "energy_above_hull_meV_per_atom": 16, "magnetic_order": "antiferromagnetic"}, "notes_on_the_results": {"notes": ["Every transition is moved up by 1.13 eV, which makes the least direct gap 4.19 eV, as in HSE06. That is also its band gap, to within 0.02 eV.", "The transition across r²SCAN+U's least direct gap is forbidden or nearly so: its Kane energy 2|p|²/m is under 0.01 eV. The first transition at that point whose mean Kane energy is 1 eV or more lies 2.05 eV higher.", "The polarisations' onsets lie close together: their spread, from where one reaches 1 per μm to where all do, is 0.05 eV.", "Up to 11 eV, the mean ε₂, smoothed, has peaks of 2.2 at 5.0 eV, 2.4 at 7.3 eV and 2.3 at 8.6 eV.", "The remaining notes are on the crystal's structure and ground state.", "Another structure of this formula, a measured one (COD 9013617) in space group P2_1/c, lies 9 meV per atom below the crystal."]}, "run_times": {"this_property": ["HSE06 single point with band energies (40 atoms, 16 k-points, bands at 7 k-points, spin-polarised): 2.0 min on 16 vCPUs (AMD EPYC).", "r²SCAN+U single point with independent-particle optics, 2 runs (40 atoms, 90 k-points, spin-polarised): 96 s (1 k-point for the optics, 79 empty bands) and 54 min (125 empty bands) on 16 vCPUs (AMD EPYC).", "Together these used 15 vCPU-hours."]}}